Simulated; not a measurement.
{"formula": "Mn2CoRh", "space_group": "Imm2", "property": "magnetocrystalline anisotropy and orbital moments", "method": {"name": "r²SCAN with spin–orbit coupling, in the projected form, by second variation, summed by tetrahedra", "program": "dft", "known_error": "On 20 ferromagnetic metals in our tests, given their measured structures and orders, it had the measured easy direction for 16 and the anisotropy constant within a factor of two for 10, but another order can reverse its sign. r²SCAN has no unique form for spins that can tilt. On 60 random magnets with small cells, in the DFT code but with smearing, older PAW data and coarser k-meshes, the spin–orbit part in its multicollinear form, which we trust less, differed from the projected form's by a median of 21%, and had the other sign for 6. In the projected form, second variation came within 10% of self-consistent runs for 56 of the 58 of those that had both."}, "notes": ["These values belong to the calculated collinear order, which may well not be the real one, and another order would have others.", "The remaining notes are on the crystal's structure and ground state.", "r²SCAN puts the magnetic metals Cr, Fe and Co too low in energy beside many of their compounds, so one that has been made can seem unstable, most of all where that element is among its competing phases.", "r²SCAN can give a metal moments that are too large, or that the real one lacks, and can choose the wrong order.", "r²SCAN's large moments on Mn made several metals' volumes over 5% too large in our tests."], "caution": "Some of these results are doubtful; see the notes after them.", "structure": {"cell": {"a": 3.095, "b": 4.103, "c": 8.315}, "sites": [["Mn", "2a", 0, 0, 0], ["Mn", "2b", 0, 0.5, 0.2421], ["Co", "2a", 0, 0, 0.5032], ["Rh", "2b", 0, 0.5, 0.7585]], "relaxed_in": "r²SCAN", "starting_structure": "a calculated one from the Alexandria database"}, "values": {"anisotropy_constant_MJ_per_m3": 0.93, "anisotropy_energy_meV_per_magnetic_atom": 0.1, "easy_axis": "a", "hard_axis": "b", "direction_is_clear_of_the_k_point_error": true, "orbital_moments_μB": {"spins along a": {"Mn1": 0.017, "Mn2": 0.015, "Co": 0.056, "Rh": 0.004}, "spins along c": {"Mn1": 0.016, "Mn2": 0.018, "Co": 0.054, "Rh": 0.004}}}, "ground_state": {"method": "r²SCAN", "program": "dft", "energy_above_hull_meV_per_atom": 78, "magnetic_order": "antiferromagnetic"}, "notes_on_the_results": {"notes": ["In the calculated order, spins are parallel out to 2.57 Å, and opposed in all of the Mn1–Mn2 pairs at 2.64 Å and in none at 2.87 Å. An element's sites are numbered as they come in the structure. The real crystal's pattern can be another.", "Spin–orbit coupling is added to the collinear state by second variation. In r²SCAN the spin moments within atomic spheres are Mn1 ±3.67, Mn2 ±3.61, Co ±1.83, Rh ±0.31 μB. The magnetic atoms are taken to be those of Mn1, Mn2 and Co.", "The easiest direction is a. Spins along c cost 0.103 meV per magnetic atom more, and along b, the hardest, 0.211. The barrier between the first two is K = 0.93 MJ/m³, to within about 0.10 from the k-points and how they are summed.", "In meV per magnetic atom, the energy along c less that along a is made of −0.065 from spin–orbit coupling in second variation with smearing, +0.003 from removing the smearing and +0.165 from the dipolar fields between the atoms (without a sample's shape). Half the change in each element's spin–orbit energy is Mn +0.018, Co −0.071, Rh −0.005. That splits what two elements cause together equally between them, and would add up to the first part if second order were exact.", "Orbital moments are means over a site's atoms, projected on orthogonalised (Löwdin) atomic orbitals, in second variation, and positive where parallel to the atom's spin.", "The dipolar part is summed over the spin density of the run without spin–orbit coupling. It leaves out each atom's field on itself, taking an atom to be all the points that lie nearest to it. With touching spheres as the atoms, it would be +0.164 meV per magnetic atom, in place of +0.165.", "In its projected form, r²SCAN sees the spin density only along the direction that is being tested, so a tilt of the spins away from that direction has no exchange field.", "The finest k-mesh has 3,456 points. The directions' energies are summed on it by tetrahedra, which have no smearing but converge more slowly with the k-mesh. The density, the spin and orbital moments and the elements' shares have a Gaussian smearing of 0.1 eV. The PAW data and the cutoff, of 561 eV, are the defaults of the DFT code.", "The anisotropy is for 0 K, and includes the dipolar energy. We haven't tested the orbital moments against measurements. The anisotropy belongs to the distorted crystal, and can be quite different in space group I-4m2, with which the relaxation began.", "The remaining notes are on the crystal's structure and ground state.", "The crystal's relaxation began in space group I-4m2 with 4 atoms in the primitive cell, and didn't keep that symmetry."]}, "run_times": {"this_property": ["r²SCAN single point (8 atoms, 432 k-points, spin-polarised): 51 s on 4 vCPUs (Intel Xeon).", "NumPy and SciPy, dipolar sum over the spin density: 3 s on 4 vCPUs (Intel Xeon).", "r²SCAN single point with force-theorem magnetic anisotropy, continued from the converged state (8 atoms, 432 k-points, 3,456-point k-mesh for the non-self-consistent bands, spin-polarised): 13 min on 4 vCPUs (Intel Xeon).", "Together these used 55 vCPU-minutes."]}}